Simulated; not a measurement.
{"formula": "TiSn7O16", "space_group": "Immm", "property": "point defect", "of": {"defect": "Nd on Sn's site", "site": ["Sn", "4i", 0, 0, 0.2474]}, "method": {"name": "r²SCAN supercell at one k-point, searched from several starting structures in PBEsol, corrected for its size, and set against HSE06's band edges, with the 4f electrons of Nd held in the core, as many as Nd³⁺ has", "program": "VASP 6.6.1, with our DFT code for the band edges and the permittivity, and pydefect 0.10.1 for the correction", "known_error": "This sort of defect wasn't checked systematically, but donors' levels deeper than 0.1 eV were 0.4 eV from measured ones on average, and anion vacancies' 0.6 eV; any level at which the 4f shell of Nd gains or loses an electron is missing, and so is any charge that needs one, and localised holes were up to 0.8 eV too deep; formation energies were 0.5 eV off for Schottky and Frenkel pairs, nearly all in halides, and a like calculation of neutral oxygen vacancies was 0.8 eV off."}, "notes": ["The 4f electrons of Nd are held in the core, so any band edge, level or trapping that they would bring is left out.", "O₂ is taken as no richer than at 1000 K and 1 bar, and all else is at 0 K.", "Only the nearest neighbours are listed, so longer bonds may be left out. In such a compound of Ti, HSE06's gap may be too wide as well as too narrow, and the levels' depths err with it. The edges' error also passes into the formation energies of charged states, and of those with a shallow or localised carrier.", "The remaining notes are on the crystal's structure and ground state.", "The gap in r²SCAN is typically 20 to 30% too narrow, by our tests."], "caution": "Some of these results are doubtful; see the notes after them.", "values": {"host_band_gap_eV": 3.39, "stable_charges": [0, -1], "further_charges_may_be_stable": true, "transition_levels": [{"charges": "0/-1", "above_valence_band_eV": 0.76, "below_conduction_band_eV": 2.62, "kind": "hole localised at the defect"}], "formation_energy_with_fermi_level_at_valence_band_top_eV": {"+1": 3.78, "0": 3.55, "-1": 4.31}, "formation_energy_with_fermi_level_in_mid_gap_eV": 2.62, "growth_for_these_energies": {"favours_the_defect": "most", "chemical_potentials_from_elements_at_0_K_eV": {"Nd": -8.21, "Sn": -3.41}, "in_equilibrium_with": ["the phases into which the crystal would decompose, in its place", "O₂ gas at 1000 K and 1 bar", "solid SnO₂ from the Materials Project", "solid Nd₂Ti₄O₁₁ from the Materials Project"]}, "unpaired_electrons_outside_4f_shells": {"0": 1, "-1": 0}, "capture_of_a_carrier": {"charge_before": 0, "captures": "electron", "zero_phonon_line_eV": 2.62, "relaxation_energy_eV": 0.99, "mean_phonon_energy_meV": 52, "huang_rhys_factor": 19.2, "classical_barrier_to_nonradiative_capture_eV": 0.67, "emission_peak_if_radiative_eV": 1.63, "emission_width_at_300_K_eV": 0.61}}, "structure": {"cell": {"a": 6.7, "b": 6.708, "c": 12.692}, "sites": [["Ti", "2a", 0, 0, 0], ["Sn", "2c", 0.5, 0.5, 0], ["Sn", "4i", 0, 0, 0.2474], ["Sn", "4j", 0.5, 0, 0.1236], ["Sn", "4j", 0.5, 0, 0.3757], ["O", "4e", 0.2988, 0, 0], ["O", "4f", 0.1955, 0.5, 0], ["O", "8l", 0, 0.1904, 0.1189], ["O", "8l", 0, 0.1944, 0.374], ["O", "8m", 0.3058, 0, 0.2499]], "relaxed_in": "r²SCAN", "starting_structure": "an ordered model of a disordered alloy, made by putting other elements into a structure from the Materials Project or the Crystallography Open Database and relaxing it with the learned potential PET-OMat"}, "ground_state": {"method": "r²SCAN", "program": "our DFT code", "energy_above_hull_meV_per_atom": 15, "magnetic_order": "none"}, "notes_on_the_results": {"notes": ["Charges from +1 to −1 were calculated, in a supercell of 96 atoms whose images lie 9.5 Å apart. There, at one mean-value k-point, away from Γ, VASP relaxed ten defect structures with PBEsol, and then, with r²SCAN, the best at each charge that the defect held. A relaxation stops, often at its first step in the second functional, once it is predicted to gain under 4 meV more in the first or 8 meV in the second, and that gain is counted. One that runs out of steps may have up to 50 meV left. The size correction (after Kumagai and Oba) uses a static permittivity of 13.3 to 18.1 by axis. Of three sites it is on the one that is lowest at a charge of −1, by 0.29 and 0.68 eV in PBEsol. Its other charges were started only there, and on another site its levels may differ. Of the four sites that Sn has, only three were calculated.", "Aligned by the mean electrostatic potential, HSE06's valence-band top lies 0.86 eV below r²SCAN's, and its conduction-band bottom 0.18 eV above r²SCAN's, whose gap is 2.35 eV with the supercell's settings. These values leave out spin–orbit coupling, which hardly changes the ground state's gap. Unless it is said below, a deep level stays put while those edges move, so its depth changes by that edge's shift.", "At the level (0/−1) the hole is localised on a single O (one with 1 Nd and 2 Sn neighbours). Its energy is taken from the orbital that it empties, in the distorted cell with that orbital filled, since r²SCAN would spread it out, and moves with the valence-band top from r²SCAN to HSE06. It isn't known whether the defect can turn positive, since no starting structure put a second hole into the first one's distortion.", "At a charge of −1, it has 6 O at 2.24 to 2.41 Å, where Sn had 6 O at 2.06 Å, and lies 0.3 Å off the site. At a charge of 0 the defect has the localised hole. 79% of its orbital is on one O. The O's 2 bonds to Sn, of 2.00 Å, lengthen by 0.10 Å, and its bond to Nd, of 2.37 Å, lengthens by 0.14 Å.", "At a charge of +1 it or the atoms near it can rearrange, but the best such structure that was found misses being stable by 0.24 eV where it comes nearest: it has 6 O at 2.19 to 2.48 Å, where Sn had 6 O at 2.06 Å, and lies 0.6 Å off the site, and one O atom has moved 1.1 Å off its site.", "These energies put the crystal 15 meV per atom above its competing phases of other formulas, which is within the functional's error, so it is taken as level with them, which narrows the chemical potentials' range or fixes them.", "At a charge of 0 the defect can capture an electron from the conduction-band bottom, which frees 2.62 eV. The atoms then move, by 2.6 amu^½ Å in mass-weighted distance, and give 0.99 eV to phonons, so the emission peaks at 1.63 eV. Of that relaxation, 0.30 eV is the correction for the cell's size, mostly for the ions' polarisation beyond it. The motion and its forces are only those within the cell. By the forces that set off that motion, the phonons' mean energy is 52 meV, and so the Huang–Rhys factor is 19. That makes the band 0.53 eV wide at half its height in the cold, and 0.61 eV at 300 K. The two states' parabolas cross 0.67 eV up, which is the classical barrier to capture without light. Any error in HSE06's gap passes into these energies. Stiff modes rule the phonons' mean energy, so the Huang–Rhys factor is a lower bound. This isn't the light of a transition within Nd's own d or f shells, which wasn't calculated. The electron is taken from its band's edge, though by this method it first traps itself in this crystal, by 0.21 eV, which would lower the zero-phonon line by as much. In our tests in GaN, this method's emission peaks were 0.15 to 0.9 eV too low.", "By this method a hole also traps itself in the perfect crystal, by 0.30 eV, so no more than the rest of its depth binds it to the defect."]}, "run_times": {"this_property": ["Our DFT code, r²SCAN single point (24 atoms, 32 k-points): 19 s on 4 vCPUs (Intel Xeon).", "Our DFT code, HSE06 single point (24 atoms, 32 k-points): 62 s on 16 vCPUs (AMD EPYC).", "Our DFT code, r²SCAN single point with band energies (24 atoms, 75 k-points, bands at 4 k-points): 23 s on 4 vCPUs (Intel Xeon).", "Our DFT code, r²SCAN DFPT Γ-point phonons, permittivity and Born charges with their ground state (24 atoms, 72 k-points, further k-points of its own for the field's response): 95 s on 16 vCPUs (AMD EPYC).", "pydefect, finite-size charge corrections, 18 runs: 2 to 6 s each on 4 vCPUs, summing to 62 s.", "Its runs, timed or not, include those on the perfect crystal, and any on an element, but not those behind its hull of competing phases."]}}